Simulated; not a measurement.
{"formula": "PtOF2", "space_group": "Pca2_1", "property": "refractive index and optical absorption", "method": {"name": "r²SCAN+rVV10 by independent particles, moved to HSE06's gap, without excitons, local fields, phonons or spin–orbit coupling", "program": "dft", "known_error": "In our tests on 54 crystals with direct gaps over 1.2 eV, it missed the refractive index measured below the gap by 3% on average, while Abbe numbers were about a quarter too high, and absorption near the edge was often only half the measured."}, "notes": ["The onsets share the error of HSE06's gap. We have no test on such crystals, and in our tests on nine compounds of Pd, Pt or Ir without moments, none an oxide, fluoride or chloride, HSE06 missed the measured gap by 0.3 eV on average, either way.", "The remaining notes are on the crystal's structure and ground state.", "With spin–orbit coupling a gap in r²SCAN+rVV10 is usually too narrow, so it needn't be nearer the real one than the gap without."], "caution": "Some of these results are doubtful; see the notes after them.", "structure": {"cell": {"a": 4.895, "b": 7.478, "c": 4.938}, "sites": [["Pt", "4a", 0.007, 0.1625, 0], ["O", "4a", 0.1461, 0.0721, 0.3508], ["F", "4a", 0.1541, 0.3816, 0.1218], ["F", "4a", 0.1644, 0.7339, 0.1675]], "relaxed_in": "r²SCAN+rVV10", "starting_structure": "a calculated one from the Open Quantum Materials Database"}, "values": {"refractive_index_at_long_wavelengths": 2.32, "electronic_permittivity": 5.4, "refractive_index_at_589_nm": 2.47, "refractive_index_at_589_nm_by_polarisation": {"along a": 2.53, "along b": 2.38, "along c": 2.49}, "birefringence_at_long_wavelengths": 0.092, "birefringence_at_589_nm": 0.15, "abbe_number": null, "onset_of_direct_absorption_at_1_per_μm_eV": 2.64, "onset_above_band_gap_eV": 0.23, "onset_of_direct_absorption_at_10_per_μm_eV": 3.01, "direct_absorption_at_589_nm_per_μm": 0, "efficiency_of_an_ideal_solar_cell_0.5_μm_thick_by_direct_absorption_percent": 9.0}, "ground_state": {"method": "r²SCAN+rVV10", "program": "dft", "energy_above_hull_meV_per_atom": 40, "magnetic_order": "none"}, "notes_on_the_results": {"notes": ["Every transition is moved up by 1.40 eV, which makes the least direct gap 2.47 eV, as in HSE06. The band gap in HSE06 is 2.42 eV, and without phonons nothing is absorbed between the two.", "The transition across r²SCAN+rVV10's least direct gap, at Γ, is forbidden or nearly so: its Kane energy 2|p|²/m is under 0.01 eV. The first transition at that point whose mean Kane energy is 1 eV or more lies 2.80 eV higher.", "Some polarisation reaches 1 per μm at 2.63 eV, and at 2.74 eV all of them do, a spread of 0.11 eV. By axis, it is first reached at 2.64 eV along a, 2.74 eV along b and 2.63 eV along c.", "Up to 9 eV, the mean ε₂, smoothed, has peaks of 2.1 at 3.1 eV, 7.7 at 5.9 eV and 6.7 at 7.1 eV.", "The mean index rises by 0.1757 from 656 to 486 nm, for an Abbe number of 8.4, which doesn't count, since the crystal absorbs at or near those wavelengths.", "Sunlight (AM1.5G) offers 7.3 mA/cm² above the band gap of 2.42 eV, of which a film 500 nm thick on a mirror, with no reflection at its front, absorbs 4.7. With only the radiative loss of a perfect absorber with that gap, a film's efficiency would be 9.0%. That is as uncertain as the absorption near the edge.", "The shift exceeds the gap that it corrects, so the strength of the absorption near the edge is uncertain. Local fields would lower the index and the absorption most for light polarised perpendicular to its layers. In our tests on four layered semiconductors, that index less the one within the layers was 0.2 to 0.6 too high, so a large birefringence may be half the real one, and a small one many times too small or of the wrong sign. If p, d or f levels of Pt form a band edge, spin–orbit coupling mixes them, which can brighten a weak or forbidden transition, though not one that parity forbids, and can shrink the spread between polarisations.", "Spin–orbit coupling, which is left out, narrows the least direct gap by 0.06 eV, and may move the onsets by as much.", "The remaining notes are on the crystal's structure and ground state.", "In our tests on compounds of Rh, Ir, Pd, Pt or Au with oxygen or a halogen, so narrow a gap in r²SCAN+rVV10 was typically 45 to 65% narrower than HSE06's, which may itself be too wide."]}, "run_times": {"this_property": ["HSE06 single point with band energies (16 atoms, 96 k-points, bands at 4 k-points): 45 s on 16 vCPUs (AMD EPYC).", "r²SCAN+rVV10 single point with independent-particle optics, 2 runs (16 atoms, 96 k-points): 29 s (1 k-point for the optics, 41 empty bands) and 5.4 min (63 empty bands) on 4 vCPUs (AMD EPYC).", "Together these used 36 vCPU-minutes."]}}